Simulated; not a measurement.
{"formula": "CdZn3Se4", "space_group": "P-43m", "property": "quasiparticle band gap", "method": {"name": "G₀W₀ from r²SCAN, without phonons or spin–orbit coupling, but for the values that name the coupling", "program": "dft", "known_error": "In our tests on 44 semiconductors without heavy atoms, none an oxide, G₀W₀ from r²SCAN missed the measured band gap by 0.15 eV on average, and was more often too wide."}, "notes": ["For the gap with spin–orbit coupling, each band edge is moved as the coupling moves it in r²SCAN.", "The DFT code gives the quasiparticle levels, and our own scripts extrapolate them in plane waves and k-points and interpolate them onto a denser mesh of k-points."], "caution": "The crystal's structure or ground state is in some doubt; see the notes after the results.", "values": {"band_gap_eV": 2.37, "gap_type": "direct", "valence_top_at": "Γ", "conduction_bottom_at": "Γ", "least_direct_gap_eV": 2.37, "numerical_error_eV": 0.07, "quasiparticle_weight_at_valence_top": 0.78, "quasiparticle_weight_at_conduction_bottom": 0.81, "gap_between_the_same_states_in_r²SCAN_eV": 1.57, "gap_between_the_same_states_with_bare_exchange_eV": 7.9, "band_gap_with_spin_orbit_eV": 2.25, "least_direct_gap_with_spin_orbit_eV": 2.25}, "measured": ["Measured on Zn3CdSe4 (alloy, F-43m): band gap 2.46 eV (film, 15 K, photoluminescence)."], "structure": {"cell": {"a": 5.783}, "sites": [["Cd", "1a", 0, 0, 0], ["Zn", "3c", 0, 0.5, 0.5], ["Se", "4e", 0.2615, 0.2615, 0.2615]], "relaxed_in": "r²SCAN", "starting_structure": "a calculated one from the Materials Project"}, "ground_state": {"method": "r²SCAN", "program": "dft", "energy_above_hull_meV_per_atom": 14, "band_gap_eV": 1.57, "magnetic_order": "none"}, "notes_on_the_results": {"notes": ["On 54 k-points, with the screening and the empty bands cut off at 100 eV, G₀W₀'s gap is an unconverged 2.31 eV. Extrapolating the mesh, from 27 and 54 points, changes that by +0.05 eV. Extrapolating the basis, by runs with harder PAW files and cutoffs of up to 260 eV on a coarser mesh, and by a remainder that is fitted to higher cutoffs in small cells, changes it by +0.01 eV. The numerical error is about ±0.07 eV, mostly from the basis.", "The remaining notes are on the crystal's structure and ground state.", "Learned potentials relaxed some other structures of this formula and put them higher, and DFT didn't calculate them, so one may still be lower."]}, "run_times": {"this_property": ["G₀W₀@r²SCAN quasiparticle energies with their ground state, 6 runs (8 atoms): from 7 s (4 k-points, 499 bands, 100 eV screening cutoff) to 48 s (54 k-points, 499 bands, 100 eV screening cutoff) on 4 vCPUs (Intel Xeon), summing to 2.4 min.", "r²SCAN single point with band energies (8 atoms, 54 k-points, bands at 6 k-points): 6 s on 4 vCPUs (Intel Xeon).", "r²SCAN+SOC single point with band energies (8 atoms, 54 k-points, with a search for the band edges over many further k-points): 13 s on 16 vCPUs (Intel Xeon).", "Together these used 13 vCPU-minutes."]}}